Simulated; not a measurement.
{"formula": "Tl2Hf(BO3)2", "space_group": "R-3m", "property": "effective masses", "method": {"name": "r²SCAN+rVV10 without spin–orbit coupling or phonons, as the bare bands' conductivity masses, averaged over each edge's carriers at 300 K", "program": "The DFT code and BoltzTraP2 26.3.1", "known_error": "Without spin–orbit coupling, masses in compounds of Tl, Pb, Bi, Po or At can be far off, and in our tests on two lead chalcogenides were about four times the measured ones or more."}, "notes": ["A carrier's mass is the harmonic mean over directions.", "The distance to the next band is the least at one k-point, among the states within 0.1 eV of the edge.", "Spin–orbit coupling on its heavy atoms can change the masses markedly.", "Coordinates of k are in the reciprocal axes of the conventional cell.", "The remaining notes are on the crystal's structure and ground state.", "The gap in r²SCAN+rVV10 is typically 20 to 30% too narrow, by our tests.", "With spin–orbit coupling a gap in r²SCAN+rVV10 is usually too narrow, so it needn't be nearer the real one than the gap without."], "caution": "Some of these results are doubtful; see the notes after them.", "structure": {"cell": {"a": 5.283, "c": 18.94}, "sites": [["Tl", "6c", 0, 0, 0.211], ["Hf", "3a", 0, 0, 0], ["B", "6c", 0, 0, 0.3964], ["O", "18h", 0.1501, 0.8499, 0.6026]], "relaxed_in": "r²SCAN+rVV10", "starting_structure": "a calculated one, made by putting other elements into a structure from the Materials Project or the Crystallography Open Database and relaxing it with the learned potential PET-OMat"}, "values": {"electron_mass_mₑ": 1.1, "electron_masses_by_direction_mₑ": {"in the ab plane": 1.2, "along c": 0.95}, "electron_density_of_states_mass_mₑ": 5.5, "effective_density_of_conduction_states_at_300_K_per_cm3": 3.2e+20, "conduction_bottom_at": "near k = (0, 0.38, 1.08)", "distance_to_the_next_conduction_band_eV": 0.49, "hole_mass_mₑ": 2.2, "hole_masses_by_direction_mₑ": {"in the ab plane": 1.6, "along c": 14}, "hole_density_of_states_mass_mₑ": 4.2, "effective_density_of_valence_states_at_300_K_per_cm3": 2.2e+20, "valence_top_at": "Γ", "distance_to_the_next_valence_band_eV": 0.3}, "ground_state": {"method": "r²SCAN+rVV10", "program": "dft", "energy_above_hull_meV_per_atom": 0, "magnetic_order": "none"}, "notes_on_the_results": {"notes": ["HSE06 puts the valence top at zone-boundary point k = (0, 0.5, 1), so the holes' masses may differ from these.", "The remaining notes are on the crystal's structure and ground state.", "The crystal's strongest bonds, judged by their lengths, formed layers before its relaxation, and now form a three-dimensional network."]}, "run_times": {"this_property": ["r²SCAN+rVV10 single point with band energies, 2 runs (11 atoms, 108 k-points): 6 s (bands at 2 k-points) and 11 s (bands at 49 k-points) on 4 vCPUs (Intel Xeon).", "r²SCAN+rVV10 single point with band energies, 4 runs (11 atoms, 108 k-points): from 6 s (bands at 253 k-points) to 14 s (bands at 320 k-points) on 16 vCPUs (AMD EPYC), summing to 38 s.", "BoltzTraP2, band interpolation and Boltzmann transport (11 atoms, 4 bands, 535 irreducible k-points): 9 s on 4 vCPUs (AMD EPYC).", "Together these used 12 vCPU-minutes."]}}